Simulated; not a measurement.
{"formula": "Ba3W2O9", "space_group": "R-3m", "property": "refractive index and optical absorption", "method": {"name": "r²SCAN by independent particles, moved to HSE06's gap, without excitons, local fields, phonons or spin–orbit coupling", "program": "dft", "known_error": "In our tests on 54 crystals with direct gaps over 1.2 eV, it missed the refractive index measured below the gap by 3% on average, while Abbe numbers were about a quarter too high, and absorption near the edge was often only half the measured."}, "notes": ["If p, d or f levels of W form a band edge, spin–orbit coupling mixes them, which can brighten a weak or forbidden transition, though not one that parity forbids, and can shrink the spread between polarisations.", "The onsets share the error of HSE06's gap. In our tests on 35 oxides of early transition metals to which it gave over 4 eV, HSE06's gap was always wider than the measured one, mostly an edge of absorption, by 1.0 eV on average.", "The remaining notes are on the crystal's structure and ground state.", "In a wide-gap oxide of Ti, V, Nb, Ta, Mo or W, the gap in r²SCAN is typically 0 to 15% below the measured edge of absorption, by our tests."], "caution": "Some of these results are doubtful; see the notes after them.", "values": {"refractive_index_at_long_wavelengths": 2.14, "electronic_permittivity": 4.57, "refractive_index_at_589_nm": 2.2, "refractive_index_at_589_nm_by_polarisation": {"across c": 2.24, "along c": 2.12}, "birefringence_at_long_wavelengths": 0.108, "birefringence_at_589_nm": 0.118, "abbe_number": 26, "onset_of_direct_absorption_at_1_per_μm_eV": 4.24, "onset_above_band_gap_eV": 0.09, "onset_of_direct_absorption_at_10_per_μm_eV": 4.88, "direct_absorption_at_589_nm_per_μm": 0, "efficiency_of_an_ideal_solar_cell_0.5_μm_thick_by_direct_absorption_percent": 0.0}, "structure": {"cell": {"a": 5.742, "c": 20.9}, "sites": [["Ba", "3a", 0, 0, 0], ["Ba", "6c", 0, 0, 0.2122], ["W", "6c", 0, 0, 0.3944], ["O", "9e", 0.5, 0, 0], ["O", "18h", 0.1584, 0.8416, 0.5624]], "relaxed_in": "r²SCAN", "starting_structure": "a calculated one from the Open Quantum Materials Database"}, "ground_state": {"method": "r²SCAN", "program": "dft", "energy_above_hull_meV_per_atom": 0, "magnetic_order": "none"}, "notes_on_the_results": {"notes": ["Every transition is moved up by 0.99 eV, which makes the least direct gap 4.16 eV, as in HSE06. That is also its band gap, to within 0.02 eV.", "The transition across r²SCAN's least direct gap, at Γ, is weak: its Kane energy 2|p|²/m is 0.45 eV, as a mean over polarisations (0.67 across c and 0.00 along c). That is summed over the 2 transitions within about 0.03 eV of the lowest. The first transition at that point whose mean Kane energy is 1 eV or more lies 0.73 eV higher.", "Some polarisation reaches 1 per μm at 4.21 eV, and at 4.56 eV all of them do, a spread of 0.35 eV. By axis, it is first reached at 4.21 eV across c and 4.56 eV along c.", "Up to 11 eV, the mean ε₂, smoothed, has peaks of 6.8 at 6.0 eV, 6.5 at 6.8 eV and 6.3 at 9.8 eV.", "Spin–orbit coupling, which is left out, narrows the least direct gap by 0.08 eV, and may move the onsets by as much."]}, "run_times": {"this_property": ["HSE06 single point with band energies (14 atoms, 36 k-points, bands at 2 k-points): 15 s on 16 vCPUs (AMD EPYC).", "r²SCAN single point with independent-particle optics, 2 runs (14 atoms, 108 k-points): 9 s (1 k-point for the optics, 48 empty bands) and 6.8 min (68 empty bands) on 4 vCPUs (AMD EPYC).", "Together these used 32 vCPU-minutes."]}}